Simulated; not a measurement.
{"formula": "Zr2TcRu", "space_group": "Fm-3m", "property": "orbital make-up of the electronic states", "method": {"name": "r²SCAN, with Löwdin's projections of the states", "program": "our DFT code", "known_error": "In our tests on 61 crystals, our DFT code and VASP agreed within 0.05 eV on a centre and 1 point on a share nine times in ten, but another choice of orbitals often changes a share by 10 to 60% of itself, and typically moves a centre by 0.1 eV, or by 0.3 for an early metal's d and 0.7 for a metal's p."}, "notes": ["Our DFT code projects the states on free atoms' orbitals, made orthogonal by Löwdin's method, and our own script averages over energy, so counts and shares are approximate.", "A shell's centre is the mean energy of the middle 80% of its filled states, over all its element's atoms, and its marks are the means around their 10% and 90% points. Its count includes its share of the bonds, so a formally empty shell has one too.", "Energies are from the Fermi level, and states are counted down to −12 eV, or −17 for Zr 4d. A shell may have gaps between its marks, so its centre is a mean and needn't be a level. Weight in a distant band can pull a mark far out, and the centre too.", "Densities of states are of both spins, and are converged to about 5%, except beside narrow peaks and in dips. Those at the Fermi level are averaged over about 0.1 eV, so beside a steep edge they take in its tail.", "The rest of the states lies in shells that aren't named, such as most elements' outer s, or in no orbital, as between the atoms. Most metals' empty p shells aren't projected on, so their neighbours' counts and shares take in part of that weight."], "structure": {"cell": {"a": 6.531}, "sites": [["Zr", "8c", 0.25, 0.25, 0.25], ["Tc", "4a", 0, 0, 0], ["Ru", "4b", 0.5, 0.5, 0.5]], "relaxed_in": "r²SCAN", "starting_structure": "a calculated one from the Materials Project"}, "values": {"filled_shells": {"Zr 4d": {"electrons_per_atom": 3.0, "centre_eV": -2.18, "lower_mark_eV": -3.7, "upper_mark_eV": -0.6}, "Tc 4d": {"electrons_per_atom": 6.3, "centre_eV": -1.63, "lower_mark_eV": -3.3, "upper_mark_eV": -0.5}, "Ru 4d": {"electrons_per_atom": 7.4, "centre_eV": -2.21, "lower_mark_eV": -3.5, "upper_mark_eV": -0.7}}, "states_at_the_fermi_level_per_eV_per_atom": 0.41, "mean_states_per_eV_per_atom_in_ranges_from_the_fermi_level": {"−1.5 to 0 eV": 1.37, "−0.3 to 0 eV": 0.73, "0 to 0.3 eV": 0.37, "0 to 1.5 eV": 0.32}, "shares_at_the_fermi_level_percent": {"Zr 4d": 33, "Tc 4d": 23, "Ru 4d": 17, "the rest": 26}, "states_at_the_fermi_level_per_eV_per_atom_of_its_element": {"Zr 4d": 0.27, "Tc 4d": 0.38, "Ru 4d": 0.28}}, "ground_state": {"method": "r²SCAN", "program": "our DFT code", "energy_above_hull_meV_per_atom": 0, "magnetic_order": "none"}, "notes_on_the_results": {"notes": ["Within 1.5 eV of the Fermi level the density of states, per eV and atom and averaged over about 0.1 eV, is highest (1.99) at −0.95 eV. It stays above half of that from −1.63 to −0.23 eV, which reaches beyond those 1.5 eV. Within 1.5 eV of the Fermi level it is lowest (0.17) at +0.85 eV."]}, "run_times": {"this_property": ["Our DFT code, r²SCAN single point with density of states (4 atoms, 10×10×10 k-mesh, 17×17×17 k-mesh for the density of states): 6 s on 4 vCPUs (AMD EPYC)."]}}